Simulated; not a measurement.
{"material": "WS₂ on PtTe₂", "family": "stacked monolayers of transition-metal dichalcogenides", "design": {"first": "PtTe2", "second": "WS2"}, "what": "The band offsets of one monolayer on another. The barrier for an electron is the second sheet's conduction edge less the first's, and for a hole the first's valence edge less the second's. Where a sheet's two faces are of different elements, the one named last faces the other sheet. A polar sheet's free structure may be given either way up. No sheet's stability was tested. Structures are Cartesian, in Å.", "method": "Each free sheet is relaxed in r²SCAN+rVV10 within its structure type, after a rough relaxation in PBEsol. Its band edges against the vacuum are HSE06's, with r²SCAN's shift by spin–orbit coupling. A slightly strained common cell, relaxed in r²SCAN+rVV10, adds the dipole that joining makes. It stands for a twisted or incommensurate stack, on which the spacing and binding depend. The sheets' mixing of states and screening of each other are left out, as are excitons, and an alloy is one ordered cell. All is in VASP, without spin polarisation.", "check_against_measurements": {"summary": "Five measured barriers for electrons, all between dichalcogenides of Mo, W or Pt, were missed by 0.07 eV on average, and the difference between two that share a sheet by 0.13 eV, against 0.29 for predicting no change. Three are differences of excitons' energies that neglect their binding, so are probably too small (Baranowski 2017, Catanzaro 2023, Zhao 2024), one is converted from a valence offset (Li 2021, with Goryca 2019's gaps), and the only one from tunnelling spectra was missed by 0.26 eV (Zhang 2025). No polar sheet, no sheet of Zr, Hf or Pd, and no gap or binding energy was checked.", "properties": {"barrier for electrons": {"bar": "missed, with only five measured junctions and four independent changes, where it asks for six of each (their error in a change was 0.13 eV, against 0.29 for predicting none)", "least_change_taken_as_resolved": "0.3 eV"}}, "failed": {"barrier for holes": "an error in a change of 1.12 eV, against a bar of 0.35 and 1.07 for predicting no change, mostly through three doubtful measurements among nine"}}, "caution": "Some of these results are doubtful; see the notes after them.", "first": {"name": "PtTe2", "formula": "PtTe2", "structure_type": "octahedra, like CdI₂", "edges_against_the_facing_vacuum_eV": {"r2SCAN": {"valence": -4.886, "conduction": -4.085}, "HSE06": {"valence": -4.987, "conduction": -3.945}, "HSE06_with_spin_orbit_shift": {"valence": -4.587, "conduction": -3.94}}, "edges_in_this_cell's_zone": ["Γ", "0.79 Å⁻¹ from Γ"], "gap_eV": 0.646, "least_direct_gap_eV": 1.376, "vacuum_rise_from_far_to_facing_side_eV": 0.0, "before_relaxing": {"symbols": ["Te", "Pt", "Te"], "cell": [[3.9182, 0.0, 0.0], [-1.9591, 3.393261, 0.0], [0.0, 0.0, 17.092035]], "positions": [[0.0, 2.262174, 7.0], [0.0, 0.0, 8.546017], [1.9591, 1.131087, 10.092035]]}, "relaxed": {"symbols": ["Te", "Pt", "Te"], "cell": [[3.96068, 0.0, 0.0], [-1.98034, 3.43005, 0.0], [0.0, 0.0, 16.809308]], "positions": [[-0.0, 2.2867, 7.0], [-0.0, 0.0, 8.404654], [1.98034, 1.14335, 9.809308]]}}, "second": {"name": "WS2", "formula": "WS2", "structure_type": "trigonal prisms, like MoS₂", "edges_against_the_facing_vacuum_eV": {"r2SCAN": {"valence": -5.894, "conduction": -3.929}, "HSE06": {"valence": -6.093, "conduction": -3.777}, "HSE06_with_spin_orbit_shift": {"valence": -5.878, "conduction": -3.834}}, "edges_in_this_cell's_zone": ["K", "K"], "gap_eV": 2.044, "least_direct_gap_eV": 2.044, "vacuum_rise_from_far_to_facing_side_eV": -0.0, "before_relaxing": {"symbols": ["S", "W", "S"], "cell": [[3.1702, 0.0, 0.0], [-1.5851, 2.745474, 0.0], [0.0, 0.0, 17.166287]], "positions": [[0.0, 1.830316, 7.0], [0.0, 0.0, 8.583144], [0.0, 1.830316, 10.166287]]}, "relaxed": {"symbols": ["S", "W", "S"], "cell": [[3.173337, 0.0, 0.0], [-1.586668, 2.74819, 0.0], [0.0, 0.0, 17.126216]], "positions": [[-0.0, 1.832127, 7.0], [-0.0, 0.0, 8.563108], [-0.0, 1.832127, 10.126216]]}}, "alignment": "type I, with both carriers lowest in PtTe₂", "barriers_from_first_into_second_eV": {"electron": 0.138, "hole": 1.26}, "stack": {"principal_strains": [[0.0041, 0.0041], [-0.004, -0.004]], "spacing_A": 3.587, "rigid_binding_meV_per_A2": 15.87, "rise_of_second_sheet_by_the_dipole_eV": 0.031, "before_relaxing": {"symbols": ["Te", "Pt", "Te", "Te", "Pt", "Te", "Te", "Pt", "Te", "Te", "Pt", "Te", "Te", "Pt", "Te", "Te", "Pt", "Te", "Te", "Pt", "Te", "Te", "Pt", "Te", "Te", "Pt", "Te", "Te", "Pt", "Te", "Te", "Pt", "Te", "Te", "Pt", "Te", "S", "W", "S", "S", "W", "S", "S", "W", "S", "S", "W", "S", "S", "W", "S", "S", "W", "S", "S", "W", "S", "S", "W", "S", "S", "W", "S", "S", "W", "S", "S", "W", "S", "S", "W", "S", "S", "W", "S", "S", "W", "S", "S", "W", "S", "S", "W", "S", "S", "W", "S", "S", "W", "S", "S", "W", "S"], "cell": [[13.776342, 0.0, 0.0], [-6.888172, 11.93066, 0.0], [0.0, 0.0, 23.427524]], "positions": [[-1.148029, 9.942216, 7.0], [-3.444086, 9.942216, 8.404654], [-2.296057, 7.953773, 9.809308], [-1.148029, 5.96533, 7.0], [-3.444086, 5.96533, 8.404654], [-2.296057, 3.976887, 9.809308], [2.296057, 7.953773, 7.0], [-0.0, 7.953773, 8.404654], [1.148028, 5.96533, 9.809308], [5.740142, 9.942216, 7.0], [3.444085, 9.942216, 8.404654], [4.592113, 7.953773, 9.809308], [2.296057, 3.976887, 7.0], [-0.0, 3.976887, 8.404654], [1.148028, 1.988443, 9.809308], [5.740142, 5.96533, 7.0], [3.444085, 5.96533, 8.404654], [4.592114, 3.976887, 9.809308], [-4.592114, 7.953773, 7.0], [6.88817, 7.953773, 8.404654], [8.036199, 5.96533, 9.809308], [2.296057, 0.0, 7.0], [0.0, 0.0, 8.404654], [-5.740143, 9.942216, 9.809308], [5.740142, 1.988443, 7.0], [3.444085, 1.988443, 8.404654], [4.592114, 0.0, 9.809308], [9.184228, 3.976887, 7.0], [6.888171, 3.976887, 8.404654], [8.036199, 1.988443, 9.809308], [9.184228, 0.0, 7.0], [6.888171, 0.0, 8.404654], [1.148028, 9.942216, 9.809308], [-1.148029, 1.988443, 7.0], [10.332256, 1.988443, 8.404654], [11.480285, 0.0, 9.809308], [10.460989, 0.588619, 16.427524], [11.548595, 2.053788, 14.864416], [10.460989, 0.588619, 13.301308], [8.285777, 5.612055, 16.427524], [9.373382, 7.077224, 14.864416], [8.285777, 5.612055, 13.301308], [7.923241, 2.472408, 16.427524], [9.010847, 3.937577, 14.864416], [7.923241, 2.472408, 13.301308], [0.672535, 11.26342, 16.427524], [8.648312, 0.797929, 14.864416], [0.672535, 11.26342, 13.301308], [5.748029, 7.495843, 16.427524], [6.835635, 8.961012, 14.864416], [5.748029, 7.495843, 13.301308], [5.385494, 4.356196, 16.427524], [6.4731, 5.821365, 14.864416], [5.385494, 4.356196, 13.301308], [5.022959, 1.216549, 16.427524], [6.110565, 2.681718, 14.864416], [5.022959, 1.216549, 13.301308], [3.210282, 9.379632, 16.427524], [4.297888, 10.844801, 14.864416], [3.210282, 9.379632, 13.301308], [2.847747, 6.239984, 16.427524], [3.935353, 7.705154, 14.864416], [2.847747, 6.239984, 13.301308], [2.485212, 3.100337, 16.427524], [3.572818, 4.565506, 14.864416], [2.485212, 3.100337, 13.301308], [-4.765495, 11.891349, 16.427524], [3.210282, 1.425859, 14.864416], [-4.765495, 11.891349, 13.301308], [0.31, 8.123773, 16.427524], [1.397605, 9.588942, 14.864416], [0.31, 8.123773, 13.301308], [-0.052535, 4.984125, 16.427524], [1.03507, 6.449295, 14.864416], [-0.052535, 4.984125, 13.301308], [-0.415071, 1.844478, 16.427524], [0.672535, 3.309647, 14.864416], [-0.415071, 1.844478, 13.301308], [6.110564, 10.635491, 16.427524], [0.31, 0.17, 14.864416], [6.110564, 10.635491, 13.301308], [-2.227748, 10.007561, 16.427524], [-1.140142, 11.47273, 14.864416], [-2.227748, 10.007561, 13.301308], [-2.590283, 6.867914, 16.427524], [-1.502677, 8.333083, 14.864416], [-2.590283, 6.867914, 13.301308], [10.823524, 3.728266, 16.427524], [-1.865212, 5.193436, 14.864416], [10.823524, 3.728266, 13.301308], [8.648312, 8.751702, 16.427524], [-4.040424, 10.216871, 14.864416], [8.648312, 8.751702, 13.301308]]}, "relaxed": {"symbols": ["Te", "Pt", "Te", "Te", "Pt", "Te", "Te", "Pt", "Te", "Te", "Pt", "Te", "Te", "Pt", "Te", "Te", "Pt", "Te", "Te", "Pt", "Te", "Te", "Pt", "Te", "Te", "Pt", "Te", "Te", "Pt", "Te", "Te", "Pt", "Te", "Te", "Pt", "Te", "S", "W", "S", "S", "W", "S", "S", "W", "S", "S", "W", "S", "S", "W", "S", "S", "W", "S", "S", "W", "S", "S", "W", "S", "S", "W", "S", "S", "W", "S", "S", "W", "S", "S", "W", "S", "S", "W", "S", "S", "W", "S", "S", "W", "S", "S", "W", "S", "S", "W", "S", "S", "W", "S", "S", "W", "S"], "cell": [[13.776342, 0.0, 0.0], [-6.888172, 11.93066, 0.0], [0.0, 0.0, 23.534616]], "positions": [[-1.149924, 9.939682, 7.001282], [-3.444963, 9.942402, 8.399933], [-2.293032, 7.959622, 9.795672], [-1.146294, 5.965352, 7.002439], [-3.442623, 5.967596, 8.399769], [-2.286387, 3.980517, 9.789487], [2.296098, 7.954265, 7.001525], [0.000854, 7.953763, 8.399074], [1.149668, 5.968245, 9.799433], [5.738623, 9.945761, 7.000947], [3.443216, 9.942003, 8.399136], [4.585164, 7.956726, 9.797339], [2.299025, 3.975869, 7.001156], [0.003649, 3.97801, 8.399577], [1.150668, 1.988011, 9.798724], [5.739106, 5.966318, 7.0034], [3.442669, 5.966141, 8.399497], [4.584408, 3.97352, 9.792212], [-4.594493, 7.954894, 7.002453], [6.885049, 7.957055, 8.399633], [8.031561, 5.971711, 9.786009], [2.295431, -0.000994, 7.0], [0.00089, 0.001002, 8.400395], [8.033414, 9.947059, 9.797498], [5.739589, 1.985334, 7.002917], [3.443288, 1.986383, 8.400265], [4.590066, -0.006017, 9.797031], [9.184853, 3.977191, 7.005002], [6.886441, 3.976023, 8.3996], [8.037591, 1.980036, 9.786847], [9.184145, 9.6e-05, 7.002627], [6.887626, -0.004114, 8.399465], [1.149295, 9.937086, 9.799175], [12.631385, 1.989901, 7.001586], [10.334894, 1.987489, 8.399828], [11.485028, -0.002859, 9.795924], [10.461508, 0.584558, 16.519444], [11.546609, 2.053319, 14.955179], [10.452028, 0.596062, 13.384889], [8.286883, 5.616102, 16.534616], [9.374837, 7.07549, 14.959923], [8.290158, 5.603775, 13.405333], [7.918248, 2.46604, 16.534097], [9.009251, 3.936414, 14.975391], [7.920215, 2.479718, 13.405566], [0.66939, 11.256874, 16.513236], [8.644828, 0.799217, 14.958439], [0.670139, 11.27247, 13.376634], [5.743848, 7.501582, 16.517022], [6.836492, 8.962571, 14.948378], [5.75925, 7.49075, 13.382215], [5.380586, 4.35962, 16.524493], [6.476875, 5.822796, 14.963679], [5.397372, 4.359803, 13.392889], [5.017631, 1.211643, 16.518006], [6.109225, 2.683645, 14.964015], [5.027032, 1.226019, 13.382758], [3.208719, 9.377532, 16.50621], [4.295782, 10.846624, 14.942722], [3.212161, 9.382594, 13.366983], [2.847679, 6.242695, 16.507785], [3.937803, 7.705725, 14.938998], [2.853802, 6.238029, 13.368245], [2.48438, 3.102166, 16.510391], [3.575187, 4.567049, 14.945487], [2.489316, 3.102051, 13.373113], [-4.765444, 11.889824, 16.509859], [3.210172, 1.426632, 14.943736], [-4.76478, 11.890103, 13.372611], [0.315842, 8.123111, 16.5059], [1.397976, 9.589621, 14.937311], [0.309984, 8.121998, 13.366747], [-0.048093, 4.984128, 16.511199], [1.036857, 6.447973, 14.937691], [-0.058857, 4.980477, 13.374012], [-0.411691, 1.843561, 16.513388], [0.672774, 3.308771, 14.941691], [-0.42199, 1.844736, 13.377191], [6.107332, 10.639267, 16.511512], [0.309278, 0.170231, 14.942734], [6.108825, 10.637019, 13.374098], [-2.226983, 10.005922, 16.509852], [-1.142592, 11.473545, 14.944479], [-2.22875, 10.006191, 13.372031], [-2.584153, 6.869358, 16.519915], [-1.501156, 8.331727, 14.942703], [-2.594742, 6.859829, 13.385331], [10.829324, 3.726876, 16.529199], [-1.866092, 5.190898, 14.954126], [10.811472, 3.726612, 13.398493], [8.649071, 8.755946, 16.517399], [-4.040478, 10.214881, 14.942956], [8.649511, 8.741991, 13.382553]]}}, "notes_on_the_results": {"warnings": ["One barrier is too near zero for this method to settle the type of alignment."]}, "run_times": ["r²SCAN+rVV10 relaxation of a free sheet in VASP, on 8×8 k-points (3 atoms): 242 s on 16 vCPUs (AMD EPYC).", "r²SCAN and HSE06 bands of a free sheet in VASP, on 12×12 k-points (3 atoms): 158 s on 16 vCPUs (Intel Xeon).", "r²SCAN bands of a free sheet with spin–orbit coupling in VASP, on 24×24 k-points (3 atoms): 163 s on 16 vCPUs (Intel Xeon).", "r²SCAN+rVV10 relaxation of a free sheet in VASP, on 10×10 k-points (3 atoms): 177 s on 16 vCPUs (AMD EPYC).", "r²SCAN and HSE06 bands of a free sheet in VASP, on 18×18 k-points (3 atoms): 328 s on 16 vCPUs (AMD EPYC).", "r²SCAN bands of a free sheet with spin–orbit coupling in VASP, on 36×36 k-points (3 atoms): 400 s on 16 vCPUs (AMD EPYC).", "r²SCAN+rVV10 search for the stack's spacing in VASP, on 2×2 k-points (93 atoms): 2,603 s on 60 vCPUs (AMD EPYC).", "r²SCAN+rVV10 relaxation of the stack in VASP, on 2×2 k-points (93 atoms): 3,596 s on 60 vCPUs (AMD EPYC).", "r²SCAN+rVV10 energy and dipole of the stack in VASP, on 2×2 k-points (93 atoms): 712 s on 60 vCPUs (AMD EPYC).", "r²SCAN+rVV10 energy and dipole of the stack's lower sheet in VASP, on 2×2 k-points (36 atoms): 544 s on 60 vCPUs (AMD EPYC).", "r²SCAN+rVV10 energy and dipole of the stack's upper sheet in VASP, on 2×2 k-points (57 atoms): 737 s on 60 vCPUs (AMD EPYC)."]}